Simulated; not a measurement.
{"formula": "NaLi2AsF6", "space_group": "R3", "property": "refractive index and optical absorption", "method": {"name": "r²SCAN by independent particles, moved to HSE06's gap, without excitons, local fields, phonons or spin–orbit coupling", "program": "dft", "known_error": "In our tests on 54 crystals with direct gaps over 1.2 eV, it missed the refractive index measured below the gap by 3% on average, while Abbe numbers were about a quarter too high, and absorption near the edge was often only half the measured."}, "notes": ["The onsets rest on HSE06's gap, which is too narrow in such halides, and leave out excitons, which lower a real edge and so take back part of that error. In our tests on five, that gap lay from 1.5 eV under the measured edge of absorption to 0.3 above it.", "Coordinates of k are in the reciprocal axes of the conventional cell.", "The remaining notes are on the crystal's structure and ground state.", "The gap of a halide in r²SCAN is typically 25 to 35% too narrow, by our tests."], "values": {"refractive_index_at_long_wavelengths": 1.53, "electronic_permittivity": 2.34, "refractive_index_at_589_nm": 1.55, "refractive_index_at_589_nm_by_polarisation": {"across c": 1.57, "along c": 1.51}, "birefringence_at_long_wavelengths": 0.056, "birefringence_at_589_nm": 0.062, "abbe_number": 46, "onset_of_direct_absorption_at_1_per_μm_eV": 6.89, "onset_above_band_gap_eV": 0.06, "onset_of_direct_absorption_at_10_per_μm_eV": 6.92, "direct_absorption_at_589_nm_per_μm": 0, "efficiency_of_an_ideal_solar_cell_0.5_μm_thick_by_direct_absorption_percent": 0.0}, "structure": {"cell": {"a": 5.428, "c": 13.611}, "sites": [["Na", "3a", 0, 0, 0], ["Li", "3a", 0, 0, 0.1983], ["Li", "3a", 0, 0, 0.7406], ["As", "3a", 0, 0, 0.5158], ["F", "9b", 0.0631, 0.343, 0.7896], ["F", "9b", 0.0882, 0.7019, 0.2705]], "relaxed_in": "r²SCAN", "starting_structure": "a calculated one from the Alexandria database"}, "ground_state": {"method": "r²SCAN", "program": "dft", "energy_above_hull_meV_per_atom": 66, "magnetic_order": "none"}, "notes_on_the_results": {"notes": ["Every transition is moved up by 1.05 eV, which makes the least direct gap 6.89 eV, as in HSE06. The band gap in HSE06 is 6.83 eV, and without phonons nothing is absorbed between the two.", "The transition across r²SCAN's least direct gap, at the zone-boundary point k = (0, 0, 1.5), is allowed: its Kane energy 2|p|²/m is 1.30 eV, as a mean over polarisations (0.00 across c and 3.9 along c).", "Up to 14 eV, the mean ε₂, smoothed by 0.1 eV, has peaks of 4.8 at 7.1 eV, 2.3 at 9.9 eV, 1.4 at 11.2 eV and 1.4 at 13.4 eV."]}, "run_times": {"this_property": ["HSE06 single point with band energies (10 atoms, 50 k-points, bands at 3 k-points): 11 s on 16 vCPUs (Intel Xeon).", "r²SCAN single point with independent-particle optics (10 atoms, 5×5×5 k-mesh, 65 bands, k·p interpolation between the k-points): 38 s on 4 vCPUs (Intel Xeon).", "r²SCAN single point with independent-particle optics (10 atoms, 5×5×5 k-mesh, 1 k-point for the optics, 20 empty bands): 18 s on 4 vCPUs (Intel Xeon).", "Together these used 6.7 vCPU-minutes."]}}